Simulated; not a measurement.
{"material": "amorphous SiO₂/largely crystalline HfO₂ with an oxide layer of Ho, at 3.6×10¹⁴ cations/cm²", "family": "thinner and thicker dipole layers between amorphous silica and largely crystalline hafnia", "design": {"dopant": "Ho", "codopant": null, "share": 50, "cations": 4}, "added_cations_1e14_per_cm2": {"Ho": 3.63}, "method": "Learned potentials made this structure. NEP89 quenched the two films, and PET-MAD relaxed them, and then, with every mass set to 25 u, melted the middle of the stack at 5000 K, held it at 3200 K for 4.5 ps, cooled it to 1400 K in 9 ps and then to 100 K, and relaxed it. r²SCAN in our DFT code at 500 eV (PAW, Γ point, dipole correction) then relaxed it for up to 12 steps, towards 0.12 eV/Å. Atoms tagged 0 stayed where the potentials put them, and those tagged 2 moved as one body. The undoped stacks' and crystalline oxides' values were calculated beforehand in our DFT code, with the same PAW files. A threshold shift is the vacuum step of a blank, which is the same stack with a layer of HfO₂, less this stack's. The learned potential is poor for open 4f shells, so it melted Y in place of Ho, and only the DFT relaxation tells the two apart. There Ho is trivalent, with its 4f electrons held in the core, so their levels are left out of the gap. The blank's layer has as many cations as this one. What HSE06 adds to the blank is taken from a blank with eight. No cell was tested for whether bonds still join the silica to the hafnia.", "check_against_measurements": "At this dose the method failed its check. With La, Al and Y, mean shifts from the blank were 0.165 V off, where predicting no shift gives 0.166, though the three came out in the measured order. From the stack with no layer, which wasn't the check's zero, they were 0.05 V off. The measured values were interpolated or scaled from other doses, and the other elements and quantities are unchecked at this one. No measured shift was compared for Ho.", "limits": "There is no silicon channel, gate metal or fixed charge, and the layer was put at the interface by hand. The potentials have no explicit long-range electrostatics. PET-MAD's energies favour large dipoles more than r²SCAN's do, so it probably exaggerates differences between layers. The slab's free faces can set its gap. The melt's height is fixed by an assumed volume for each oxide, which the added thickness mostly repeats.", "note": "This is one small glass. Its step scatters from glass to glass by 0.6 to 1.2 V, depending on the layer, so only the mean of many is a prediction. A state's shares are as our DFT code divides it among the atoms, and another division would give other shares.", "caution": "Some of these results are doubtful; see the notes after them.", "zero_of_the_shifts": "The blank only adds HfO₂ to HfO₂, which should shift nothing, yet its vacuum step lies 0.21 ± 0.05 V from that of the stack with no layer, for an unknown cause. So the zero of these shifts is unsure by about that much, and those from the blank were mostly more negative than the measured ones. This layer's mean shift is negative from the blank and positive from the stack with no layer, so the calculation doesn't show which way it moves a threshold.", "threshold_shift_of_all_cells_V": {"mean": -0.063, "standard_error": 0.062, "cells": 128, "mean_from_the_stack_with_no_layer": 0.15}, "r2SCAN": {"vacuum_step_hafnia_less_silica_eV": -2.139, "slab_gap_eV": 3.815, "highest_filled_state_shares": {"Si": 0.01, "O": 0.94, "Hf": 0.04, "Ho": 0.0}, "lowest_empty_state_shares": {"Si": 0.01, "O": 0.4, "Hf": 0.59, "Ho": 0.0}, "threshold_shift_V": 0.167, "largest_force_left_eV_per_angstrom": 0.118, "dopants": {"Ho": {"effective_coordination_number": 4.57, "oxygen_bond_angstrom": 2.206, "share_of_its_oxygens_on_Si": 0.88, "share_of_its_oxygens_on_Hf": 0.38}}, "Si_O_Si_bridges": 34, "oxygens_on_one_Si": 29, "O_O_bonds": 0}, "structure_from_the_learned_potentials": {"cell_angstrom": [10.5, 10.5, 28.0], "elements": "Si O O O O O Si Si Si O O Si O O O O Si O Si O O Si Si O O O Si O O Si O O Si Si O Si O Si O O Si Si Si O O O O O Si O O O O O O O O O Si O O O Si O Si O Si O O O Si O Hf Hf Hf O O O O O O O O O O O O Hf Hf Hf O O Hf Hf Hf O Hf Hf O Hf Hf O O O O O Hf O O O Hf Hf O Hf O O O Hf O Hf O O O O O O O O Hf O O O O O O Hf Hf Hf O Hf O O O O O O O Ho Ho O O Ho O Ho", "tags": "1110001011101001010110000001010001111000110010010101001010110110100101012222112221122111111211222121212111221111211122122111122222122121222111221111111111", "positions_angstrom": [[9.694, 6.229, 11.065], [9.012, 5.319, 9.898], [4.846, 9.445, 9.98], [1.648, 9.165, 5.657], [3.771, 7.743, 5.279], [7.476, 1.032, 5.92], [3.851, 0.119, 16.818], [8.667, 5.42, 8.333], [8.454, 2.379, 14.744], [6.02, 9.581, 18.944], [2.045, 0.83, 12.935], [5.131, 8.196, 6.066], [7.958, 9.659, 12.409], [7.151, 5.95, 8.213], [3.136, 3.356, 7.222], [6.505, 7.579, 11.425], [9.757, 3.975, 6.311], [7.126, 1.494, 14.276], [4.71, 3.02, 7.194], [3.784, 1.708, 10.942], [2.017, 4.48, 9.313], [0.182, 9.459, 6.273], [2.316, 7.725, 5.975], [6.136, 0.165, 7.942], [9.752, 8.157, 5.936], [8.655, 4.036, 7.499], [6.038, 0.501, 6.383], [4.566, 10.366, 12.801], [9.465, 2.635, 5.506], [2.168, 5.7, 10.374], [4.958, 1.707, 6.256], [1.26, 6.576, 5.556], [10.224, 6.617, 6.121], [4.632, 8.856, 18.968], [4.303, 1.649, 17.094], [5.19, 2.312, 10.272], [1.733, 3.097, 14.347], [5.891, 5.716, 7.224], [1.317, 1.88, 8.524], [0.708, 3.971, 7.028], [6.167, 10.227, 9.485], [3.59, 1.129, 12.473], [0.189, 0.71, 8.683], [9.818, 6.382, 7.692], [6.812, 6.125, 15.293], [0.458, 9.828, 7.849], [9.933, 0.17, 5.557], [6.277, 1.104, 10.367], [9.016, 1.282, 6.274], [5.03, 9.836, 16.08], [6.062, 6.858, 6.05], [10.441, 0.44, 10.261], [9.345, 1.273, 7.894], [4.539, 5.926, 8.116], [3.25, 6.99, 9.972], [2.402, 7.455, 7.586], [9.171, 7.78, 11.033], [9.585, 5.311, 5.383], [5.392, 6.487, 14.55], [5.733, 3.529, 11.145], [4.741, 8.423, 7.637], [4.337, 4.819, 17.774], [1.255, 4.049, 15.745], [5.104, 2.772, 8.739], [7.744, 8.554, 11.19], [5.697, 9.625, 5.56], [1.774, 3.389, 8.093], [0.772, 6.411, 10.676], [5.662, 4.224, 6.625], [9.759, 1.702, 14.009], [3.788, 7.325, 8.392], [7.518, 9.384, 9.798], [4.45, 4.519, 22.281], [7.951, 9.772, 22.299], [6.2, 1.855, 21.184], [7.95, 0.74, 20.907], [10.402, 4.648, 15.148], [5.321, 7.854, 13.751], [6.202, 8.478, 22.668], [4.452, 3.266, 20.696], [7.954, 8.521, 20.714], [9.422, 5.477, 12.439], [4.447, 6.653, 15.872], [6.198, 5.667, 22.714], [6.197, 0.421, 22.72], [0.235, 9.904, 14.447], [6.195, 2.308, 19.104], [8.955, 5.686, 14.4], [5.935, 6.096, 17.281], [9.92, 8.492, 15.628], [4.097, 2.482, 13.363], [4.45, 0.739, 20.899], [8.848, 5.925, 18.092], [2.805, 6.306, 17.161], [4.45, 9.774, 22.296], [0.95, 0.74, 20.9], [0.95, 4.521, 22.286], [0.796, 3.032, 18.541], [4.453, 8.519, 20.713], [8.074, 2.653, 18.257], [7.949, 4.519, 22.285], [2.732, 5.163, 11.797], [2.7, 0.424, 22.717], [4.663, 7.394, 18.275], [9.819, 1.785, 19.061], [7.166, 4.638, 17.868], [2.702, 7.109, 21.193], [9.697, 3.227, 22.66], [9.993, 7.186, 19.116], [9.651, 4.196, 18.548], [4.44, 2.968, 18.531], [7.776, 9.447, 17.869], [9.703, 8.48, 22.67], [3.101, 4.281, 13.499], [1.36, 7.731, 16.717], [0.946, 2.524, 16.51], [7.951, 5.995, 20.901], [9.7, 1.858, 21.188], [2.481, 5.173, 15.236], [9.702, 7.11, 21.194], [2.702, 5.668, 22.714], [9.449, 7.564, 13.999], [1.538, 4.7, 17.369], [9.876, 9.36, 17.665], [2.364, 7.076, 19.041], [2.702, 3.228, 22.652], [0.946, 3.267, 20.702], [9.702, 0.423, 22.721], [2.7, 1.856, 21.183], [7.95, 3.268, 20.699], [7.711, 0.795, 17.718], [9.7, 5.668, 22.714], [0.952, 5.992, 20.9], [7.952, 9.14, 15.867], [0.951, 8.518, 20.712], [1.213, 1.135, 14.845], [0.95, 9.774, 22.295], [6.201, 7.11, 21.193], [6.199, 3.226, 22.653], [0.937, 8.474, 18.573], [7.279, 7.265, 18.187], [9.298, 6.591, 16.356], [4.452, 5.992, 20.896], [2.7, 8.48, 22.666], [2.448, 0.151, 16.021], [8.038, 3.82, 14.026], [4.971, 5.113, 13.736], [6.358, 9.87, 14.38], [6.2, 3.228, 13.119], [8.557, 2.719, 16.298], [3.41, 9.737, 18.282], [9.973, 0.024, 12.316], [2.627, 2.265, 19.089], [4.554, 8.281, 11.662]]}, "structure_after_r2SCAN": {"cell_angstrom": [10.5, 10.5, 28.0], "elements": "Si O O O O O Si Si Si O O Si O O O O Si O Si O O Si Si O O O Si O O Si O O Si Si O Si O Si O O Si Si Si O O O O O Si O O O O O O O O O Si O O O Si O Si O Si O O O Si O Hf Hf Hf O O O O O O O O O O O O Hf Hf Hf O O Hf Hf Hf O Hf Hf O Hf Hf O O O O O Hf O O O Hf Hf O Hf O O O Hf O Hf O O O O O O O O Hf O O O O O O Hf Hf Hf O Hf O O O O O O O Ho Ho O O Ho O Ho", "tags": "1110001011101001010110000001010001111000110010010101001010110110100101012222112221122111111211222121212111221111211122122111122222122121222111221111111111", "positions_angstrom": [[9.802, 6.201, 10.988], [9.065, 5.278, 9.876], [4.981, 9.476, 10.018], [1.648, 9.165, 5.657], [3.771, 7.743, 5.279], [7.476, 1.032, 5.92], [4.195, 0.097, 16.665], [8.667, 5.42, 8.333], [8.735, 2.315, 14.598], [6.392, 9.554, 18.805], [2.377, 0.767, 12.883], [5.131, 8.196, 6.066], [8.085, 9.558, 12.338], [7.151, 5.95, 8.213], [3.136, 3.356, 7.222], [6.621, 7.514, 11.261], [9.757, 3.975, 6.311], [7.388, 1.466, 14.13], [4.71, 3.02, 7.194], [3.997, 1.705, 10.944], [2.06, 4.464, 9.314], [0.182, 9.459, 6.273], [2.316, 7.725, 5.975], [6.136, 0.165, 7.942], [9.752, 8.157, 5.936], [8.655, 4.036, 7.499], [6.038, 0.501, 6.383], [4.868, 10.312, 12.753], [9.465, 2.635, 5.506], [2.267, 5.696, 10.346], [4.958, 1.707, 6.256], [1.26, 6.576, 5.556], [10.224, 6.617, 6.121], [5.001, 8.837, 18.8], [4.666, 1.632, 16.91], [5.364, 2.336, 10.243], [1.959, 3.069, 14.154], [5.891, 5.716, 7.224], [1.317, 1.88, 8.524], [0.708, 3.971, 7.028], [6.282, 10.248, 9.473], [3.909, 1.084, 12.454], [0.189, 0.71, 8.683], [9.818, 6.382, 7.692], [7.122, 6.099, 15.124], [0.458, 9.828, 7.849], [9.933, 0.17, 5.557], [6.469, 1.144, 10.312], [9.016, 1.282, 6.274], [5.383, 9.784, 15.98], [6.062, 6.858, 6.05], [10.479, 0.409, 10.26], [9.345, 1.273, 7.894], [4.539, 5.926, 8.116], [3.31, 7.021, 9.973], [2.402, 7.455, 7.586], [9.287, 7.748, 10.934], [9.585, 5.311, 5.383], [5.687, 6.463, 14.408], [5.91, 3.563, 11.098], [4.741, 8.423, 7.637], [4.68, 4.794, 17.63], [1.564, 4.006, 15.594], [5.104, 2.772, 8.739], [7.856, 8.502, 11.07], [5.697, 9.625, 5.56], [1.774, 3.389, 8.093], [0.874, 6.405, 10.629], [5.662, 4.224, 6.625], [10.013, 1.607, 13.853], [3.788, 7.325, 8.392], [7.636, 9.389, 9.719], [4.836, 4.492, 22.108], [8.336, 9.745, 22.127], [6.585, 1.828, 21.012], [8.336, 0.713, 20.734], [10.703, 4.638, 15.055], [5.62, 7.841, 13.637], [6.587, 8.45, 22.496], [4.837, 3.239, 20.524], [8.339, 8.494, 20.541], [9.568, 5.436, 12.354], [4.762, 6.627, 15.737], [6.583, 5.64, 22.541], [6.582, 0.394, 22.548], [0.54, 9.855, 14.315], [6.56, 2.279, 18.939], [9.236, 5.648, 14.306], [6.273, 6.065, 17.133], [10.258, 8.437, 15.49], [4.428, 2.421, 13.357], [4.836, 0.712, 20.726], [9.18, 5.88, 17.98], [3.14, 6.259, 17.01], [4.835, 9.746, 22.124], [1.335, 0.713, 20.727], [1.335, 4.494, 22.114], [1.168, 3.004, 18.382], [4.838, 8.492, 20.54], [8.437, 2.611, 18.096], [8.334, 4.492, 22.112], [2.898, 5.173, 11.743], [3.085, 0.396, 22.544], [5.008, 7.378, 18.11], [10.206, 1.749, 18.893], [7.511, 4.59, 17.672], [3.087, 7.082, 21.021], [10.082, 3.2, 22.487], [10.367, 7.14, 18.954], [10.009, 4.156, 18.4], [4.809, 2.937, 18.356], [8.114, 9.402, 17.685], [10.088, 8.452, 22.497], [3.381, 4.206, 13.358], [1.684, 7.694, 16.555], [1.298, 2.486, 16.357], [8.336, 5.968, 20.728], [10.085, 1.831, 21.016], [2.814, 5.094, 15.094], [10.087, 7.083, 21.022], [3.087, 5.641, 22.542], [9.832, 7.505, 13.863], [1.863, 4.671, 17.226], [10.207, 9.311, 17.531], [2.719, 7.049, 18.875], [3.087, 3.201, 22.479], [1.331, 3.24, 20.53], [10.087, 0.396, 22.548], [3.086, 1.829, 21.01], [8.335, 3.24, 20.527], [8.09, 0.746, 17.59], [10.085, 5.641, 22.542], [1.337, 5.965, 20.728], [8.275, 9.1, 15.692], [1.336, 8.491, 20.54], [1.508, 1.083, 14.7], [1.336, 9.747, 22.123], [6.586, 7.083, 21.02], [6.584, 3.198, 22.481], [1.292, 8.446, 18.405], [7.6, 7.208, 18.09], [9.578, 6.57, 16.248], [4.837, 5.965, 20.723], [3.086, 8.453, 22.494], [2.789, 0.132, 15.873], [8.341, 3.771, 13.925], [5.239, 5.096, 13.609], [6.646, 9.838, 14.237], [6.481, 3.25, 13.035], [8.906, 2.641, 16.148], [3.777, 9.741, 18.144], [10.088, -0.107, 12.282], [3.008, 2.234, 18.926], [4.712, 8.246, 11.627]]}, "notes_on_the_results": {"known_limit": "Where our DFT code holds a lanthanide's 4f shell in the core, it uses pslibrary's PAW files with an added f projector. That projector was set by agreement with VASP, so a repeat in VASP isn't wholly independent. "}, "run_times": ["melt and quench of 2 cells with the learned potential PET-MAD, 64 runs (154 atoms): 1,901 to 5,498 s each on 4 vCPUs (AMD EPYC, Intel Xeon).", "r²SCAN relaxation in our DFT code, 128 runs (154 atoms): 103 to 530 s each on 16 vCPUs (AMD EPYC, Intel Xeon).", "HSE06 single point in our DFT code, 4 runs (154 atoms): 610 to 1,066 s each on 16 vCPUs (AMD EPYC, Intel Xeon)."]}